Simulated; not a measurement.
{"formula": "CsCrF3", "space_group": "I4/mcm", "property": "band gap", "method": {"name": "HSE06, without phonons or spin–orbit coupling", "program": "dft", "known_error": "In our tests on 44 magnetic insulators of 3d metals, HSE06 missed the measured gap, mostly an edge of absorption, by 0.7 eV on average, and was usually too wide."}, "notes": ["Whether the gap is direct is judged in the zone of the magnetic cell, which is twice as large as the crystal's primitive cell and folds its bands.", "Excitations within a partly filled d shell can absorb light far below this gap.", "The remaining notes are on the crystal's structure and ground state.", "r²SCAN+U can choose the wrong magnetic order, or give one to a crystal that really has none."], "caution": "The crystal's structure or ground state is in some doubt; see the notes after the results.", "values": {"band_gap_eV": 4.38, "gap_type": "indirect, but nearly direct", "least_direct_gap_eV": 4.41, "sizes_of_the_largest_moments_within_atomic_spheres_μB": {"Cr": 3.09}}, "structure": {"cell": {"a": 6.456, "c": 8.098}, "sites": [["Cs", "4a", 0, 0, 0.25], ["Cr", "4d", 0, 0.5, 0], ["F", "4b", 0, 0.5, 0.25], ["F", "8h", 0.215, 0.715, 0]], "relaxed_in": "r²SCAN+U (U = 1 eV on Cr)", "starting_structure": "a calculated one from the Alexandria database"}, "ground_state": {"method": "r²SCAN+U", "program": "dft", "energy_above_hull_meV_per_atom": 41, "band_gap_eV": 2.57, "magnetic_order": "antiferromagnetic"}, "notes_on_the_results": {"notes": ["The remaining notes are on the crystal's structure and ground state.", "The lowest calculated mixture of competing phases rests on the fitted energy of Cr, with which that metal's compounds are usually off by 0.1 eV for each of its atoms, and seldom by over 0.3. Alloys and other metal-rich compounds of Cr are left out in r²SCAN+U, and one of them might lower the mixture."]}, "run_times": {"this_property": ["HSE06 single point with band energies (20 atoms, 32 k-points, bands at 1 k-point, spin-polarised): 23 s on 16 vCPUs (Intel Xeon)."]}}